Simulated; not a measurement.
{"formula": "CaCo4Sn12", "space_group": "Im-3", "property": "relaxed structure and formation energy", "method": {"name": "r²SCAN", "program": "dft", "known_error": "On magnetic metals in our tests, it missed measured formation enthalpies by 0.08 eV per atom and volumes by 2% on average. Its competing phases and elements may have used any of our builds. Put on one zero, their energies agreed within 0.13 meV per atom in nine of ten, but about one magnetic run in fifty ended in another state."}, "notes": ["A learned potential took the relaxation's first steps, and DFT finished it. No distortion of lower symmetry was looked for, except any that an order of spins or orbitals brings, so the crystal may be unstable against one.", "The values with spin–orbit coupling rest on a further run, with no atom moved and the spins started along c. All the others leave it out.", "The hull is built from a list of measured and predicted phases of these elements, in the same method. Most of those were relaxed by a learned potential and then loosely by DFT, which in a few left the potential's cell as it was.", "In our tests the cohesive energies of 22 transition metals missed by 0.4 eV per atom on average, and a compound carries its elements' errors in proportion.", "The states at the Fermi level are averaged over about 0.1 eV.", "The formation energy is relative to fcc Ca, ferromagnetic fcc Co (lower in r²SCAN than its usual form) and grey Sn.", "Our list of phases has no other structure of this formula, so none was compared.", "r²SCAN puts the magnetic metals Cr, Fe and Co too low in energy beside many of their compounds, so one that has been made can seem unstable, most of all where that element is among its competing phases. In our tests, the formation energies of CoSb, Co₂P, Zr₂Co, HfCo₂, FeGe, FeSi and Cr₃Si lay about 0.1 to 0.2 eV per atom above measured ones, but those of Pt's alloys with Cr or Fe (CrPt₃, FePt, FePt₃ and Fe₃Pt) lay about as far below. r²SCAN puts grey tin, the reference for Sn, about 0.1 eV per atom too far below white tin, the metal (against the real difference in Mehl et al., arXiv:2010.07168). So a metal's formation energy can be about 0.1 eV too high for each Sn atom, as our fit to measured intermetallics also finds, with a wide scatter. That changes its energy above the hull only where elemental Sn is a competing phase.", "r²SCAN can give a metal moments that are too large, or that the real one lacks, and can choose the wrong order."], "caution": "Some of these results are doubtful; see the notes after them.", "values": {"formation_energy_eV_per_atom": 0.044, "energy_above_hull_meV_per_atom": 141, "cohesive_energy_eV_per_atom": 3.49, "band_gap_eV": 0.0, "states_at_fermi_level_per_eV_per_atom": 0.54, "unenhanced_sommerfeld_coefficient_mJ_per_K2_per_mol_of_atoms": 1.26, "density_g_per_cm3": 7.28, "volume_Å3_per_atom": 22.82, "magnetic_order": "antiferromagnetic", "kind_of_order_is_decided_in_this_method": false, "net_moment_μB_per_formula_unit": 0.0, "formation_energy_with_spin_orbit_eV_per_atom": 0.044, "band_gap_with_spin_orbit_eV": 0.0, "states_at_fermi_level_with_spin_orbit_per_eV_per_atom": 0.54, "dimensions_of_bonding": 3, "is_polar": false, "nearest_neighbours_Å": {"Co–Sn": 2.53, "Ca–Sn": 3.42}, "neighbours": {"Ca": "12 Sn at 3.42 Å [icosahedron]", "Co": "6 Sn at 2.53 Å [octahedron, angles 85 to 95°]", "Sn": "2 Co at 2.53 Å (131° apart), 6 Sn (1 at 3.10, 1 at 3.12 and 4 at 3.40 Å) and 1 Ca at 3.42 Å"}, "shortest_distances_of_other_pairs_Å": {"Ca–Co": 3.98}, "lowest_mixture_of_other_formulas": [{"formula": "Sn", "share_of_atoms": 0.588}, {"formula": "Co", "share_of_atoms": 0.235}, {"formula": "CaSn2", "space_group": "R-3m", "share_of_atoms": 0.176, "formation_energy_eV_per_atom": -0.548, "structure_is_by_analogy": true}], "energy_above_that_mixture_meV_per_atom": 141}, "structure": {"cell": {"a": 9.189}, "sites": [["Ca", "2a", 0, 0, 0], ["Co", "8c", 0.25, 0.25, 0.25], ["Sn", "24g", 0, 0.1699, 0.3316]], "relaxed_in": "r²SCAN", "before_relaxation": {"source": "a calculated one from the Alexandria database", "space_group": "Im-3", "cell": {"a": 9.245}, "sites": [["Ca", "2a", 0, 0, 0], ["Co", "8c", 0.25, 0.25, 0.25], ["Sn", "24g", 0, 0.1708, 0.3299]]}}, "notes_on_the_results": {"notes": ["The magnetic order is undecided, since the lowest states are too close to rank with confidence."]}, "run_times": {"relaxation_and_ground_state": ["The learned potential PET-OMat, first guess at the structure, which DFT may not use (17 atoms): 10 s on 4 vCPUs (AMD EPYC).", "r²SCAN single point, 5 runs (17 atoms): from 12 s (3×3×3 k-mesh, spin-polarised) to 30 s (128 k-points, spin-polarised, light settings) on 4 vCPUs (Intel Xeon), summing to 1.8 min.", "r²SCAN single point, 7 runs (spin-polarised): from 13 s (17 atoms, 256 k-points) to 1.8 min (34 atoms, 64 k-points, light settings) on 16 vCPUs (Intel Xeon), summing to 5.4 min.", "r²SCAN relaxation (17 atoms, 5×5×5 k-mesh, spin-polarised, 5 steps): 24 s on 16 vCPUs (Intel Xeon).", "r²SCAN single point with band energies (34 atoms, 128 k-points, bands at 84 k-points, spin-polarised): 2.8 min on 16 vCPUs (Intel Xeon).", "r²SCAN single point with density of states (34 atoms, 32 k-points, 256-point k-mesh for the density of states, spin-polarised): 3.0 min on 16 vCPUs (Intel Xeon).", "r²SCAN+SOC single point with density of states (34 atoms, 32 k-points, 256-point k-mesh for the density of states): 9.2 min on 16 vCPUs (Intel Xeon).", "Together these used 5.7 vCPU-hours."]}}